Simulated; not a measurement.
{"formula": "Sc6SbP2Se3", "space_group": "C2/m", "property": "relaxed structure and formation energy", "method": {"name": "r²SCAN", "program": "dft", "known_error": "On compounds other than oxides and halides in our tests, it missed measured formation enthalpies by 0.06 eV per atom and volumes by 1.6% on average. Its competing phases and elements may have used any of our builds. Put on one zero, their energies agreed within 0.13 meV per atom in nine of ten, but about one magnetic run in fifty ended in another state."}, "notes": ["A learned potential took the relaxation's first steps, and DFT finished it. No distortion of lower symmetry was looked for, except any that an order of spins or orbitals brings, so the crystal may be unstable against one.", "The values with spin–orbit coupling rest on a further run, with no atom moved. All the others leave it out.", "The hull is built from a list of measured and predicted phases of these elements, in the same method. Most of those were relaxed by a learned potential and then loosely by DFT, which in a few left the potential's cell as it was.", "In our tests the cohesive energies of 22 transition metals missed by 0.4 eV per atom on average, and a compound carries its elements' errors in proportion.", "The states at the Fermi level are averaged over about 0.1 eV.", "A label such as Sc1 counts that element's sites, in the structure's order.", "Our list of phases has no other structure of this formula, so none was compared."], "values": {"formation_energy_eV_per_atom": -1.7, "energy_above_hull_meV_per_atom": 39, "cohesive_energy_eV_per_atom": 5.12, "band_gap_eV": 0.0, "states_at_fermi_level_per_eV_per_atom": 0.37, "unenhanced_sommerfeld_coefficient_mJ_per_K2_per_mol_of_atoms": 0.87, "density_g_per_cm3": 4.6, "volume_Å3_per_atom": 20.76, "magnetic_order": "none", "formation_energy_with_spin_orbit_eV_per_atom": -1.699, "band_gap_with_spin_orbit_eV": 0.0, "states_at_fermi_level_with_spin_orbit_per_eV_per_atom": 0.37, "dimensions_of_bonding": 3, "is_polar": false, "nearest_neighbours_Å": {"Sc–P": 2.6, "Sc–Se": 2.69, "Sc–Sb": 2.81}, "neighbours": {"Sc1": "2 P at 2.63 Å, 3 Se (1 at 2.70 and 2 at 2.89 Å), 1 Sb at 2.87 Å and 3 Sc (1 at 3.59 and 2 at 3.68 Å)", "Sc2": "3 P (1 at 2.60 and 2 at 2.65 Å), 3 Se (2 at 2.85 and 1 at 2.88 Å) and 9 Sc at 3.59 to 3.86 Å [ScP₃Se₃ octahedron, angles 85 to 94°]", "Sc3": "1 P at 2.61 Å, 3 Se (2 at 2.69 and 1 at 2.87 Å) and 2 Sb at 2.81 Å [ScPSe₃, with angles of 88, 91, 94 and 177°]", "Sb": "6 Sc (4 at 2.81 and 2 at 2.87 Å) [octahedron, angles 84 to 96°]", "P": "6 Sc at 2.60 to 2.65 Å", "Se1": "6 Sc (4 at 2.69 and 2 at 2.88 Å)", "Se2": "6 Sc at 2.70 to 2.89 Å"}, "shortest_distances_of_other_pairs_Å": {"Sb–Sb": 3.86}, "lowest_mixture_of_other_formulas": [{"formula": "Sc2PSe", "space_group": "P6_3/mmc", "share_of_atoms": 0.667, "formation_energy_eV_per_atom": -1.861, "structure_is_by_analogy": true}, {"formula": "Sc2SbSe", "space_group": "Pnma", "share_of_atoms": 0.333, "formation_energy_eV_per_atom": -1.494, "structure_is_by_analogy": true}], "energy_above_that_mixture_meV_per_atom": 39}, "structure": {"cell": {"a": 16.967, "b": 3.856, "c": 7.832, "beta": 103.49}, "sites": [["Sc", "4i", 0.1732, 0, 0.1129], ["Sc", "4i", 0.1744, 0, 0.5722], ["Sc", "4i", 0.4899, 0, 0.7339], ["Sb", "2a", 0, 0, 0], ["P", "4i", 0.3318, 0, 0.6619], ["Se", "2c", 0, 0, 0.5], ["Se", "4i", 0.3363, 0, 0.1657]], "relaxed_in": "r²SCAN", "before_relaxation": {"source": "a calculated one from the Alexandria database", "space_group": "C2/m", "cell": {"a": 17.008, "b": 3.86, "c": 7.837, "beta": 103.43}, "sites": [["Sc", "4i", 0.1741, 0, 0.1127], ["Sc", "4i", 0.1745, 0, 0.5722], ["Sc", "4i", 0.4889, 0, 0.7327], ["Sb", "2a", 0, 0, 0], ["P", "4i", 0.3315, 0, 0.6621], ["Se", "2c", 0, 0, 0.5], ["Se", "4i", 0.3373, 0, 0.166]]}}, "notes_on_the_results": {"notes": ["Through its 2 P and 3 Se, Sc1 shares edges with 8 Sc, and corners with 9 Sc (Sc–P/Se–Sc 93 to 176°). Through its 3 P and 3 Se, Sc2 shares edges with 12 Sc, and corners with 6 Sc (Sc–P/Se–Sc 173 to 180°). Through its 1 P and 3 Se, Sc3 shares edges with 5 Sc, and corners with 10 Sc (Sc–P/Se–Sc 91 to 180°). That count leaves out Sb.", "The formation energy is relative to hcp Sc (ferromagnetic in r²SCAN, unlike the real metal; the moments lower that metal by about 40 meV per Sc atom), rhombohedral Sb, black P (measured enthalpies usually start from red P or else from white P, which lies higher) and trigonal Se.", "No lower state came from starting with parallel spins."]}, "run_times": {"relaxation_and_ground_state": ["The learned potential PET-MAD, first guess at the structure, which DFT may not use (12 atoms): 10 s on 4 vCPUs (Intel Xeon).", "r²SCAN single point, 2 runs (12 atoms): 15 s (135 k-points, light settings) and 17 s (36 k-points, spin-polarised) on 4 vCPUs (AMD EPYC).", "r²SCAN single point, 3 runs (12 atoms): from 9 s (135 k-points, spin-polarised, light settings) to 15 s (405 k-points) on 16 vCPUs (AMD EPYC), summing to 35 s.", "r²SCAN relaxation (12 atoms, 160 k-points, 5 steps): 17 s on 16 vCPUs (AMD EPYC).", "r²SCAN single point with band energies (12 atoms, 200 k-points, bands at 282 k-points): 21 s on 16 vCPUs (AMD EPYC).", "r²SCAN single point with density of states (12 atoms, 96 k-points, 768-point k-mesh for the density of states): 18 s on 16 vCPUs (AMD EPYC).", "r²SCAN+SOC single point with density of states (12 atoms, 96 k-points, 768-point k-mesh for the density of states): 62 s on 16 vCPUs (AMD EPYC).", "Together these used 44 vCPU-minutes."]}}